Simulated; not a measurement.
{"formula": "TeSe3O", "space_group": "P1", "property": "Seebeck coefficient against doping and temperature", "of": {"carriers": "holes"}, "method": {"name": "Boltzmann equation at a constant relaxation time, on r²SCAN's bands with spin–orbit coupling and without rVV10", "program": "The DFT code and BoltzTraP2 26.3.1", "known_error": "In our only tests with gaps over 1 eV in r²SCAN, on three oxides and TiCoSb, whose gaps reach 2.2 eV, it fell short of all 14 measured coefficients, typically by a third. Our checks add no k-points between the lines that a note describes, so a value can occasionally be off by several times what they show, above all where many bands cross near an edge, as in a supercell."}, "notes": ["Each mass is that of one parabolic band with as many holes and the same conductivity or Seebeck coefficient.", "The values without an axis are for grains of all orientations side by side. In so low a symmetry the axes are the conductivity's principal ones, which are found anew at each doping and temperature.", "While one sign of carrier conducts, the coefficient depends on how the relaxation time changes with energy, and not on its length. The second set of values has scattering in proportion to the density of states, which in doped crystals missed measurements by more, nearly always falling short, and sometimes had the wrong sign.", "The highest power factor is sought among the dopings of 10¹⁷ to 10²¹ per cm³ that give the coefficient the carriers' own sign, and leave the Fermi level within 0.5 eV of the gap.", "Doping only moves the Fermi level in the static crystal's bands, which is crude at 10²¹ per cm³. Phonon drag and polarons are left out, and whether the crystal can be so doped or so heated isn't calculated.", "The remaining notes are on the crystal's structure and ground state.", "The gap in r²SCAN+rVV10 is typically 20 to 30% too narrow, by our tests."], "caution": "Some of these results are doubtful; see the notes after them.", "structure": {"cell": {"a": 4.244, "b": 8.382, "c": 8.021, "alpha": 80.02, "beta": 84.12, "gamma": 76.17}, "sites": [["Te", "1a", 0, 0, 0], ["Te", "1a", 0.4194, 0.1276, 0.6129], ["Se", "1a", 0.1905, 0.6781, 0.0562], ["Se", "1a", 0.1379, 0.7744, 0.5102], ["Se", "1a", 0.2838, 0.3642, 0.8166], ["Se", "1a", 0.4877, 0.6732, 0.2886], ["Se", "1a", 0.8934, 0.5628, 0.6702], ["Se", "1a", 1.0449, 0.2538, 0.3942], ["O", "1a", 0.0837, 1.0224, 0.7573], ["O", "1a", 0.5671, 0.0151, 0.9612]], "relaxed_in": "r²SCAN+rVV10", "starting_structure": "a calculated one from the Alexandria database"}, "values": {"net_doping_per_cm3": [1e+18, 1e+19, 1e+20, 1e+21], "seebeck_coefficient_microvolt_per_K": {"300 K": [616, 419, 234, 85], "600 K": [712, 513, 317, 129], "900 K": [738, 553, 355, 159]}, "seebeck_coefficient_with_scattering_by_density_of_states_microvolt_per_K": {"300 K": [519, 322, 142, 28], "600 K": [634, 436, 242, 73], "900 K": [682, 496, 299, 114]}, "seebeck_coefficient_by_axis_microvolt_per_K": {"best conducting": {"300 K": [612, 416, 234, 90], "600 K": [715, 516, 320, 132], "900 K": [743, 553, 355, 157]}, "second": {"300 K": [618, 420, 232, 74], "600 K": [703, 505, 308, 120], "900 K": [727, 547, 350, 155]}, "third": {"300 K": [624, 427, 238, 91], "600 K": [718, 520, 324, 139], "900 K": [744, 564, 366, 173]}}, "conductivity_over_relaxation_time_1e18_per_ohm_m_s": {"300 K": [0.016, 0.16, 1.5, 11], "600 K": [0.011, 0.11, 1.0, 8.2], "900 K": [0.0075, 0.074, 0.73, 6.2]}, "conductivity_over_relaxation_time_by_axis_1e18_per_ohm_m_s": {"best conducting": {"300 K": [0.024, 0.24, 2.3, 18], "600 K": [0.016, 0.16, 1.6, 13], "900 K": [0.012, 0.12, 1.1, 9.8]}, "second": {"300 K": [0.016, 0.16, 1.5, 11], "600 K": [0.01, 0.1, 0.99, 7.5], "900 K": [0.0071, 0.07, 0.68, 5.6]}, "third": {"300 K": [0.007, 0.07, 0.68, 5.1], "600 K": [0.005, 0.05, 0.49, 4.0], "900 K": [0.0037, 0.037, 0.36, 3.1]}}, "undoped_seebeck_coefficient_microvolt_per_K": {"900 K": -251}, "undoped_seebeck_coefficient_with_scattering_by_density_of_states_microvolt_per_K": {"900 K": -264}, "undoped_seebeck_coefficient_by_axis_microvolt_per_K": {"best conducting": {"900 K": -504}, "second": {"900 K": 234}, "third": {"900 K": -134}}, "undoped_conductivity_over_relaxation_time_1e18_per_ohm_m_s": {"900 K": 0.0012}, "undoped_conductivity_over_relaxation_time_by_axis_1e18_per_ohm_m_s": {"best conducting": {"900 K": 0.0021}, "second": {"900 K": 0.00097}, "third": {"900 K": 0.0006}}, "undoped_carriers_of_each_sign_per_cm3": {"900 K": 6.2e+16}, "fermi_level_below_the_valence_band_top_eV": {"300 K": [-0.11, -0.05, 0.01, 0.11], "600 K": [-0.31, -0.19, -0.06, 0.08], "900 K": [-0.52, -0.34, -0.16, 0.03]}, "conductivity_mass_in_electron_masses": {"300 K": [1.8, 1.8, 1.9, 2.5], "600 K": [2.7, 2.7, 2.8, 3.4], "900 K": [3.8, 3.8, 3.9, 4.6]}, "seebeck_mass_in_electron_masses": {"300 K": [2.6, 2.6, 2.8, 3.0], "600 K": [2.7, 2.7, 2.7, 2.5], "900 K": [2.5, 2.5, 2.4, 2.2]}, "highest_power_factor_over_relaxation_time_1e10_W_per_m_K2_s": {"300 K": 10, "600 K": 16, "900 K": 16}, "doping_at_that_power_factor_per_cm3": {"300 K": 4e+20, "600 K": 5e+20, "900 K": 7e+20}, "seebeck_coefficient_at_that_power_factor_microvolt_per_K": {"300 K": 143, "600 K": 184, "900 K": 192}, "gap_of_these_bands_eV": 1.47}, "ground_state": {"method": "r²SCAN+rVV10", "program": "dft", "energy_above_hull_meV_per_atom": 134, "magnetic_order": "none"}, "notes_on_the_results": {"notes": ["The undoped crystal's own electrons and holes change the coefficient by 10 μV/K or more up to 10¹⁸ per cm³ at 900 K, and the second set's often at heavier doping and lower temperature too. Those values hang on the gap, and on giving electrons and holes the same relaxation time. r²SCAN usually makes a gap too narrow. HSE06 gives these bands a gap of 1.97 eV.", "The bands have a gap of 1.47 eV, against a gap of 1.51 eV without spin–orbit coupling.", "Within 0.3 eV of their top, the valence bands have maxima at the zone-boundary point k = (0, 0, 0.5) (one valley), at a point near k = (0.47, 0.44, −0.08) (one valley, in one spin–orbit branch, 0.03 eV lower), at the zone-boundary point k = (0.5, 0.5, 0) (one valley, in one spin–orbit branch, 0.05 eV lower) and at a point near k = (0.36, 0.62, −0.06) (2 valleys, in one spin–orbit branch, 0.24 eV lower). Here k is in the reciprocal axes of the conventional cell. Valleys with a barrier of under 15 meV between them count as one. Where the coupling parts the spins, a valley that is named for a point may lie beside it. Where two bands cross, the interpolation can make the crossing look like a valley.", "The sums count the calculated bands' states within 1.2 eV of the band edges, with BoltzTraP2's limit on the Fermi function's argument (fd._FD_XMAX) set to 60. For the second set, our script finds the mean squared velocity at each energy in bins of 0.005 meV, on up to eight randomly shifted k-meshes.", "BoltzTraP2 interpolated the bands from 1,956 k-points that symmetry leaves distinct, and misses further points near the edges by about 1 meV. The crystal's lattice planes lie up to 8.0 Å apart, so each k-point near a band edge was put on a line of 16 across the zone, at right angles to those planes. As a check, the sums were repeated with lines of half as many, and with a Fourier series that is smoother from one line to the next, each time with other random shifts. That changes the given tables of Seebeck coefficients and conductivities by 1% or less, with a coefficient's size taken as at least 86 μV/K and at most 500.", "The undoped values hang on the gap, and the coefficient above all on the assumption that electrons and holes have the same relaxation time. At 900 K they hold only for a perfect crystal, since a real one's defects can outnumber so few carriers. At 300 and 600 K so few carriers cross the gap that they aren't given.", "The remaining notes are on the crystal's structure and ground state.", "The crystal's relaxation moved far from the starting structure."]}, "run_times": {"this_property": ["r²SCAN single point (10 atoms, 48 k-points): 24 s on 4 vCPUs (AMD EPYC).", "r²SCAN single point (10 atoms, 144 k-points): 18 s on 16 vCPUs (AMD EPYC).", "r²SCAN single point with band energies (10 atoms, 48 k-points, bands at 154 k-points): 24 s on 16 vCPUs (AMD EPYC).", "r²SCAN single point with band energies, 2 runs (10 atoms, 48 k-points): 27 s (bands at 15 k-points) and 34 s (bands at 30 k-points) on 4 vCPUs (AMD EPYC).", "r²SCAN+SOC single point with band energies, 4 runs (10 atoms, 48 k-points): from 54 s to 2.0 min (both of those: bands at 150 k-points) on 16 vCPUs, summing to 5.1 min.", "r²SCAN+SOC single point with band energies, 6 runs (10 atoms, 48 k-points): from 2.8 min to 6.1 min (both of those: bands at 248 k-points) on 16 vCPUs (Intel Xeon), summing to 27 min.", "BoltzTraP2, band interpolation and Boltzmann transport, 3 runs (10 atoms, 20 bands): from 22 s (1,956 irreducible k-points) to 56 s (1,464 irreducible k-points) on 4 vCPUs (AMD EPYC), summing to 2.2 min.", "BoltzTraP2, band interpolation and search for valleys (10 atoms, 20 bands, 477 irreducible k-points): 4 s on 4 vCPUs (Intel Xeon).", "Together these used 9.1 vCPU-hours."]}}